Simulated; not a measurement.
{"formula": "AuPO4", "space_group": "C2/c", "property": "relaxed structure and formation energy", "method": {"name": "r²SCAN", "program": "our DFT code", "known_error": "On oxides and halides in our tests, it missed measured formation enthalpies by 0.07 eV per atom and volumes by 1% on average. Its competing phases and elements may have used any of our builds. Put on one zero, their energies agreed within 0.13 meV per atom in nine of ten, but about one magnetic run in fifty ended in another state."}, "notes": ["A learned potential took the relaxation's first steps, and DFT finished it. No distortion of lower symmetry was looked for, except any that an order of spins or orbitals brings, so the crystal may be unstable against one.", "The values with spin–orbit coupling rest on a further run, with no atom moved. All the others leave it out. In our tests on six compounds, our DFT code and VASP differed by 0.01 eV per atom on average in the coupling's effect on the formation energy.", "The hull is built from a list of measured and predicted phases of these elements, in the same method. Most of those were relaxed by a learned potential and then loosely by DFT, which in a few left the potential's cell as it was.", "In our tests the cohesive energies of 22 transition metals missed by 0.4 eV per atom on average, and a compound carries its elements' errors in proportion.", "A label such as O1 counts that element's sites, in the structure's order.", "The formation energy is relative to fcc Au, black P (measured enthalpies usually start from red P or else from white P, which lies higher) and O₂ molecules.", "Our list of phases has no other structure of this formula, so none was compared.", "In our tests on compounds of Rh, Ir, Pd, Pt or Au with oxygen or a halogen, the gap in r²SCAN was typically 30 to 50% narrower than HSE06's, which may itself be too wide."], "structure": {"cell": {"a": 7.73, "b": 5.743, "c": 7.73, "beta": 97.72}, "sites": [["Au", "4c", 0.25, 0.25, 0], ["P", "4e", 0, 0.0757, 0.25], ["O", "8f", 0.0205, 0.2267, 0.0882], ["O", "8f", 0.1693, 0.069, 0.7858]], "relaxed_in": "r²SCAN", "before_relaxation": {"source": "a calculated one from the Materials Project", "space_group": "C2/c", "cell": {"a": 7.758, "b": 5.659, "c": 7.76, "beta": 97.34}, "sites": [["Au", "4c", 0.25, 0.25, 0], ["P", "4e", 0, 0.075, 0.25], ["O", "8f", 0.0208, 0.228, 0.0892], ["O", "8f", 0.1679, 0.0718, 0.7848]]}}, "values": {"formation_energy_eV_per_atom": -1.435, "energy_above_hull_meV_per_atom": 0, "cohesive_energy_eV_per_atom": 4.46, "band_gap_eV": 2.24, "gap_is_direct": true, "least_direct_gap_eV": 2.24, "density_g_per_cm3": 5.7, "volume_Å3_per_atom": 14.17, "magnetic_order": "none", "formation_energy_with_spin_orbit_eV_per_atom": -1.451, "band_gap_with_spin_orbit_eV": 2.28, "least_direct_gap_with_spin_orbit_eV": 2.28, "dimensions_of_bonding": 3, "is_polar": false, "nearest_neighbours_Å": {"P–O": 1.54, "Au–O": 1.98}, "neighbours": {"Au": "4 O (2 at 1.98 and 2 at 1.99 Å) [AuO₄ square, angles 87 to 93°]", "P": "4 O (2 at 1.54 and 2 at 1.55 Å)", "O1": "1 P at 1.55 Å and 1 Au at 1.99 Å (P–O–Au 121°)", "O2": "1 P at 1.54 Å and 1 Au at 1.98 Å (P–O–Au 127°)"}, "lowest_mixture_of_other_formulas": [{"formula": "Au3(PO4)2", "space_group": "P-1", "share_of_atoms": 0.722, "formation_energy_eV_per_atom": -1.243, "structure_is_by_analogy": true}, {"formula": "P2O5", "space_group": "Pnma", "share_of_atoms": 0.194, "formation_energy_eV_per_atom": -2.118, "structure_is_from": "the Materials Project"}, {"formula": "O2", "space_group": "C2/m", "share_of_atoms": 0.083, "formation_energy_eV_per_atom": -0.028, "structure_is_from": "the Materials Project"}], "energy_above_that_mixture_meV_per_atom": -123}, "notes_on_the_results": {"notes": ["Through its 4 O, Au shares corners with 4 P. Through its 4 O, P shares corners with 4 Au.", "The relaxed crystal is itself among the listed phases, one from the Materials Project, and the Materials Project or the COD lists a sample in its space group.", "No moments survive from a start with parallel spins.", "The band gap is direct, at the zone-boundary point k = (1, 0, 0). Here k is in the reciprocal axes of the conventional cell."]}, "run_times": {"relaxation_and_ground_state": ["Our DFT code, r²SCAN single point, 3 runs (12 atoms): from 6 s (32 k-points) to 16 s (240 k-points) on 4 vCPUs (AMD EPYC), summing to 32 s.", "Our DFT code, r²SCAN relaxation (12 atoms, 63 k-points, 8 steps): 12 s on 4 vCPUs (AMD EPYC).", "Our DFT code, r²SCAN single point with band energies (12 atoms, 63 k-points, bands at 103 k-points): 7 s on 16 vCPUs (AMD EPYC).", "Our DFT code, r²SCAN single point with band energies (12 atoms, 63 k-points, bands at 15 k-points): 10 s on 4 vCPUs (AMD EPYC).", "Our DFT code, r²SCAN+SOC single point with band energies (12 atoms, 32 k-points, bands at 11 k-points): 7 s on 16 vCPUs (AMD EPYC).", "Together these used 7.3 vCPU-minutes."]}}